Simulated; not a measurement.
{"formula": "NaBrF2", "space_group": "P6_3/mmc", "property": "refractive index and optical absorption", "method": {"name": "r²SCAN by independent particles, moved to HSE06's gap, without excitons, local fields, phonons or spin–orbit coupling", "program": "dft", "known_error": "In our tests on 54 crystals with direct gaps over 1.2 eV, it missed the refractive index measured below the gap by 3% on average, while Abbe numbers were about a quarter too high, and absorption near the edge was often only half the measured."}, "notes": ["Local fields, which are strong in a molecule or a molecular ion, would lower the index most along its bonds, and can halve the birefringence.", "The onsets share the error of HSE06's gap. In our tests on 150 semiconductors to which it gave 1 to 4 eV, HSE06 missed the measured gap by 0.3 eV on average, and was up to about 1 eV too narrow in ionic ones.", "The remaining notes are on the crystal's structure and ground state.", "The gap of a halide in r²SCAN is typically 25 to 35% too narrow, by our tests."], "caution": "Some of these results are doubtful; see the notes after them.", "structure": {"cell": {"a": 3.767, "c": 11.783}, "sites": [["Na", "2a", 0, 0, 0], ["Br", "2c", "1/3", "2/3", 0.25], ["F", "4f", "1/3", "2/3", 0.0809]], "relaxed_in": "r²SCAN", "starting_structure": "a calculated one from the Alexandria database"}, "values": {"refractive_index_at_long_wavelengths": 1.59, "electronic_permittivity": 2.54, "refractive_index_at_589_nm": 1.62, "refractive_index_at_589_nm_by_polarisation": {"across c": 1.45, "along c": 1.91}, "birefringence_at_long_wavelengths": 0.422, "birefringence_at_589_nm": 0.456, "abbe_number": 37, "onset_of_direct_absorption_at_1_per_μm_eV": 5.6, "onset_above_band_gap_eV": 2.45, "onset_of_direct_absorption_at_10_per_μm_eV": 6.55, "direct_absorption_at_589_nm_per_μm": 0, "efficiency_of_an_ideal_solar_cell_0.5_μm_thick_by_direct_absorption_percent": 0.0}, "ground_state": {"method": "r²SCAN", "program": "dft", "energy_above_hull_meV_per_atom": 39, "magnetic_order": "none"}, "notes_on_the_results": {"notes": ["Every transition is moved up by 1.18 eV, which makes the least direct gap 3.15 eV, as in HSE06. That is also its band gap.", "The transition across r²SCAN's least direct gap, at Γ, is forbidden or nearly so: its Kane energy 2|p|²/m is under 0.01 eV. No transition at that point up to 3.0 eV higher has a mean Kane energy of 1 eV.", "Direct absorption that is under 1 per μm, but can still matter in a thick piece, begins at the least direct gap of 3.15 eV.", "Some polarisation reaches 1 per μm at 5.11 eV, but from 6.20 to 6.39 eV none does, and only at 6.76 eV do they all. By axis, it is first reached at 6.76 eV across c and 5.11 eV along c. In between, the strongest absorption falls back to 0.00 per μm, at 6.34 eV.", "Up to 10 eV, the mean ε₂, smoothed by 0.1 eV, has peaks of 0.16 at 6.0 eV, 9.2 at 7.7 eV and 1.8 at 9.7 eV.", "Sunlight (AM1.5G) offers 1.2 mA/cm² above the band gap of 3.15 eV, of which a film 500 nm thick on a mirror, with no reflection at its front, absorbs 0.0. With only the radiative loss of a perfect absorber with that gap, a film's efficiency would be 0.0%.", "Spin–orbit coupling, which is left out, narrows the least direct gap by 0.17 eV, and may move the onsets by as much.", "A weaker band lies below the main absorption, and the onset at 1 per μm may be either's."]}, "run_times": {"this_property": ["HSE06 single point (8 atoms, 72 k-points): 7 s on 16 vCPUs (Intel Xeon).", "r²SCAN single point with independent-particle optics (8 atoms, 192 k-points, 60 bands, k·p interpolation between the k-points): 37 s on 4 vCPUs (Intel Xeon).", "r²SCAN single point with independent-particle optics (8 atoms, 192 k-points, 1 k-point for the optics, 13 empty bands): 9 s on 4 vCPUs (Intel Xeon).", "Together these used 4.9 vCPU-minutes."]}}